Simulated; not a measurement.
{"formula": "CmTeI", "space_group": "Pmmn", "property": "one free layer's structure and bands, and the energy to peel it off the crystal", "method": {"name": "r²SCAN+rVV10, with HSE06 for the gap that is marked so", "program": "dft", "known_error": "Layers with moments or a Hubbard U are all but untested against measurement, and in our tests of r²SCAN+rVV10 on others its exfoliation energies lay within the wide scatter of measurements for three crystals and 35% under the one measurement for a fourth, the gaps of 11 monolayers were on average a fifth narrower than tunnelling spectra give on a substrate (which itself narrows them), and the ionisation energies of three dichalcogenides were within 0.15 eV of the usual values on a substrate, so that with the narrow gaps their affinities came out 0.4 to 0.6 eV too large, while wide-gap BN's ionisation energy was 1.5 eV too small. Those tests were all without HSE06."}, "notes": ["The gap is called direct or indirect in the zone of the layer's magnetic cell.", "Here k is in the reciprocal vectors of the layer's cell.", "The layer's other figures leave out spin–orbit coupling.", "The free layer keeps the order of spins that it has within the crystal, and no other was tried.", "The shortest contact between the crystal's layers is I–I.", "The layer was relaxed with about 14 Å of vacuum between its images, keeping its symmetry, and wasn't tested for distortions or unstable vibrations. Its cell is converged to about 0.3% by its stress, with any steps made between relaxations in fixed cells.", "The space group and the ground state are the bulk crystal's, as are the sizes of the errors in the later notes, though their warnings about the method hold for the layer too.", "The remaining notes are on the crystal's structure and ground state.", "Nearly all the compounds of Cm from which the hull is built are copies of like elements' compounds, so a missing competing phase is likelier than usual.", "The gap in r²SCAN+rVV10 is typically 20 to 30% too narrow, by our tests.", "With spin–orbit coupling a gap in r²SCAN+rVV10 is usually too narrow, so it needn't be nearer the real one than the gap without.", "r²SCAN+rVV10 can choose the wrong magnetic order, or give one to a crystal that really has none."], "caution": "Some of these results are doubtful; see the notes after them.", "values": {"exfoliation_energy_meV_per_Å2": 13.5, "exfoliation_energy_meV_per_atom": 62, "layer_band_gap_eV": 1.94, "layer_gap_is_direct": false, "layer_least_direct_gap_eV": 2.12, "layer_valence_top_at": "Γ", "layer_conduction_bottom_at": "a point near k = (0.36, 0.38)", "layer_band_gap_hse06_eV": 2.45, "layer_band_gap_with_spin_orbit_eV": 1.68, "layer_ionisation_energy_eV": 6.01, "layer_electron_affinity_eV": 4.07, "layer_magnetic_order": "antiferromagnetic", "layer_thickness_between_outermost_nuclei_Å": 6.79, "layer_strain_when_freed_percent": -0.2, "layer_spacing_in_the_crystal_Å": 8.69, "shortest_contact_between_layers_Å": 4.28}, "structure": {"free_layer": {"layer_group_in_its_standard_setting": "pmmn", "cell": {"a": 7.595, "b": 7.595, "gamma": 108.82}, "columns": ["element", "x", "y", "height_Å", "moment_within_its_sphere_μB"], "atoms": [["Cm", 0.0, 0.25, -1.234, 6.83], ["Cm", 0.5, 0.75, -1.234, -6.83], ["Cm", 0.0, 0.75, 1.234, -6.83], ["Cm", 0.5, 0.25, 1.234, 6.83], ["Te", 0.25, 0.0, -0.989, 0.0], ["Te", 0.75, 0.5, -0.989, 0.0], ["Te", 0.25, 0.5, 0.989, 0.0], ["Te", 0.75, 0.0, 0.989, 0.0], ["I", 0.25, 0.5, -3.394, 0.0], ["I", 0.75, 0.0, -3.394, 0.0], ["I", 0.25, 0.0, 3.394, 0.0], ["I", 0.75, 0.5, 3.394, 0.0]], "relaxed_in": "r²SCAN+rVV10"}, "bulk_crystal": {"origin_choice": 2, "cell": {"a": 4.429, "b": 6.189, "c": 8.693}, "sites": [["Cm", "2a", 0.25, 0.25, 0.1403], ["Te", "2b", 0.25, 0.75, 0.1148], ["I", "2b", 0.25, 0.75, 0.6122]], "relaxed_in": "r²SCAN+rVV10", "starting_structure": "a guess, made by putting other elements into another crystal's structure, with its cell estimated from like compounds, by learned potentials and a fit to DFT's volumes"}}, "ground_state": {"method": "r²SCAN+rVV10", "program": "dft", "energy_above_hull_meV_per_atom": 24, "magnetic_order": "antiferromagnetic"}, "notes_on_the_results": {"notes": ["Where the edges lie is less sure than the gap, since other valleys may come close.", "In HSE06, by the DFT code, at the same positions and without spin–orbit coupling, the layer's gap is 2.45 eV. The crystal's gap in HSE06 is 2.28 eV.", "In the DFT code's r²SCAN+rVV10, the layer's gap is 1.68 eV with spin–orbit coupling and 1.94 eV without. The run with the coupling was started with the spins along the layer's normal.", "The cell given is the layer's magnetic one, with 2 times the area of its chemical cell.", "The layer keeps about the crystal's gap, which suggests that its f electrons fill the same orbitals. If they don't, the exfoliation energy may be far off.", "The remaining notes are on the crystal's structure and ground state.", "The crystal's relaxation moved far from the starting structure."]}, "run_times": {"this_property": ["r²SCAN+rVV10 single point, 3 runs (12 atoms, 36 k-points, spin-polarised): 15 to 55 s each on 16 vCPUs, summing to 89 s.", "r²SCAN+rVV10 single point, 2 runs (12 atoms, 9 k-points, spin-polarised, cell with vacuum): 3.0 to 3.4 min each on 4 vCPUs (Intel Xeon).", "r²SCAN+rVV10 relaxation in a fixed cell, 5 runs (12 atoms, 9 k-points, spin-polarised, cell with vacuum): from 1.7 min to 3.3 min (both of those: 4 steps) on 16 vCPUs (Intel Xeon), summing to 11 min.", "r²SCAN+rVV10 single point with band energies, 5 runs (12 atoms, 9 k-points, spin-polarised, cell with vacuum): from 74 s (bands at 14 k-points) to 4.2 min (bands at 68 k-points) on 16 vCPUs (Intel Xeon), summing to 12 min.", "HSE06 single point with band energies (12 atoms, 9 k-points, bands at 2 k-points, spin-polarised, cell with vacuum): 8.3 min on 32 vCPUs (Intel Xeon).", "HSE06 single point with band energies (12 atoms, 20 k-points, bands at 1 k-point, spin-polarised): 4.0 min on 16 vCPUs (AMD EPYC).", "PBEsol+U single point (12 atoms, 6 k-points, spin-polarised): 7 s on 4 vCPUs (AMD EPYC).", "HSE06 single point (12 atoms, 20 k-points, spin-polarised): 5.2 min on 16 vCPUs (Intel Xeon).", "r²SCAN+rVV10+SOC single point with band energies, 2 runs (12 atoms, 9 k-points, cell with vacuum): 9.7 min (bands at 14 k-points) and 16 min (with a search for the band edges over many further k-points) on 16 vCPUs (Intel Xeon).", "Together these used 21 vCPU-hours."]}}